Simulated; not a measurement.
{"formula": "HfPt", "space_group": "Pm-3m", "property": "relaxed structure and formation energy", "method": {"name": "r²SCAN", "program": "our DFT code", "known_error": "On alloys and other crystals with few anions or none in our tests, it missed measured formation enthalpies by 0.05 eV per atom and volumes by 1.5% on average. Its competing phases and elements may have used one too. Put on one zero, their energies agreed within 0.13 meV per atom in nine of ten, but about one magnetic run in fifty ended in another state."}, "notes": ["A learned potential took the relaxation's first steps, and DFT finished it. No distortion of lower symmetry was looked for, except any that an order of spins or orbitals brings, so the crystal may be unstable against one.", "The values with spin–orbit coupling rest on a further run, with no atom moved. All the others leave it out. In our tests on six compounds, our DFT code and VASP differed by 0.01 eV per atom on average in the coupling's effect on the formation energy.", "The hull is built from a list of measured and predicted phases of these elements, in the same method. Most of those were relaxed by a learned potential and then loosely by DFT, which in a few left the potential's cell as it was.", "In our tests the cohesive energies of 22 transition metals missed by 0.4 eV per atom on average, and a compound carries its elements' errors in proportion.", "The states at the Fermi level are averaged over about 0.1 eV.", "The formation energy is relative to hcp Hf and fcc Pt.", "A real form can lie above another if it is made at high pressure or temperature. DFT can also misrank two forms, as r²SCAN puts rutile above anatase, and hcp Co above bcc."], "structure": {"cell": {"a": 3.315}, "sites": [["Hf", "1a", 0, 0, 0], ["Pt", "1b", 0.5, 0.5, 0.5]], "relaxed_in": "r²SCAN", "before_relaxation": {"source": "a calculated one from the Materials Project", "space_group": "Pm-3m", "cell": {"a": 3.33}, "sites": [["Hf", "1a", 0, 0, 0], ["Pt", "1b", 0.5, 0.5, 0.5]]}}, "values": {"formation_energy_eV_per_atom": -1.01, "energy_above_hull_meV_per_atom": 212, "cohesive_energy_eV_per_atom": 7.03, "band_gap_eV": 0.0, "states_at_fermi_level_per_eV_per_atom": 0.71, "unenhanced_sommerfeld_coefficient_mJ_per_K2_per_mol_of_atoms": 1.67, "density_g_per_cm3": 17.03, "volume_Å3_per_atom": 18.21, "magnetic_order": "none", "formation_energy_with_spin_orbit_eV_per_atom": -0.998, "band_gap_with_spin_orbit_eV": 0.0, "states_at_fermi_level_with_spin_orbit_per_eV_per_atom": 0.7, "dimensions_of_bonding": 3, "is_polar": false, "nearest_neighbours_Å": {"Hf–Pt": 2.87}, "neighbours": {"Hf": "8 Pt at 2.87 Å and 6 Hf at 3.31 Å", "Pt": "8 Hf at 2.87 Å and 6 Pt at 3.31 Å"}, "lowest_mixture_of_other_formulas": [{"formula": "Hf7Pt10", "space_group": "Cmce", "share_of_atoms": 0.586, "formation_energy_eV_per_atom": -1.201, "structure_is_by_analogy": true}, {"formula": "Hf5Pt3", "space_group": "P6_3/mcm", "share_of_atoms": 0.414, "formation_energy_eV_per_atom": -0.915, "structure_is_by_analogy": true}], "energy_above_that_mixture_meV_per_atom": 73}, "measured": ["Measured on HfPt (phase not stated): formation enthalpy -226.7 kJ/mol (crystal structure not reported).", "Measured on HfPt (Cmcm): formation enthalpy -1.171 eV/atom (experimental value quoted from Gachon et al.).", "Measured on HfPt (phase not stated): formation enthalpy -226.7 kJ/mol, or -1.175 eV/atom (crystal structure not reported).", "Measured: volume 16.85 Å³/atom (diffraction)."], "notes_on_the_results": {"notes": ["The crystal lies 212 meV per atom above another structure of this formula, one from the Materials Project in space group Cmcm. That structure has a formation energy of −1.221 eV per atom and 18.7 Å³ per atom, and is listed with 4 atoms in its primitive cell. On its own mesh of k-points, that structure's gap is zero in r²SCAN. The Materials Project or the COD lists a sample in that space group.", "The relaxed crystal is itself among the listed phases, one from the Materials Project, and the Materials Project or the COD lists a sample in its space group.", "No lower state came from starting with parallel or opposed spins."]}, "run_times": {"relaxation_and_ground_state": ["Our DFT code, r²SCAN single point, 9 runs: from 4 s (2 atoms, 1,458 k-points, light settings) to 14 s (4 atoms, 1,024 k-points, spin-polarised, light settings) on 4 vCPUs (AMD EPYC), summing to 68 s.", "Our DFT code, r²SCAN relaxation, 2 runs (2 atoms): 9 s (2,916 k-points, 4 steps) and 11 s (5,488 k-points, 3 steps) on 4 vCPUs (AMD EPYC).", "Our DFT code, r²SCAN single point with band energies (2 atoms, 1,372 k-points, bands at 204 k-points): 5 s on 4 vCPUs (AMD EPYC).", "Our DFT code, r²SCAN single point with density of states (2 atoms, 3,456 k-points): 6 s on 4 vCPUs (AMD EPYC).", "Our DFT code, r²SCAN+SOC single point with density of states (2 atoms, 3,456 k-points): 12 s on 4 vCPUs (AMD EPYC).", "Together these used 7.4 vCPU-minutes."]}}